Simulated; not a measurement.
{"material": "amorphous Sb₁₈Si₇Te₇₀Se₅", "nominal_atomic_percent": {"Sb": 18.0, "Se": 5.0, "Si": 7.0, "Te": 70.0}, "how_its_cells_were_made": "A learned potential (a NEP) cooled 6 melts of about 100 atoms (starting temperature 1200 K) at 0.7 K/ps, under 0.3 GPa, and another, PET-MAD, annealed them. VASP, in r²SCAN+rVV10 without spin, then relaxed each glass's atoms and volume at 0 K. The melts were cooled under a load, which was chosen to bring six trial glasses near their measured densities. So fast a quench leaves more disorder than a real glass has, and the composition may really crystallise or unmix.", "cell": "Number 1 of 6. One cell's values scatter about the glass's.", "atoms_in_the_cell": {"Sb": 18, "Se": 5, "Si": 7, "Te": 70}, "structure": {"method": "A learned potential's quench, last relaxed in r²SCAN+rVV10 by our DFT code.", "cubic_cell_side_angstrom": 15.25, "positions_angstrom": {"Sb": [[0.56, 13.84, 11.07], [13.87, 9.22, 12.67], [4.74, 1.16, 10.94], [2.35, 12.79, 2.26], [2.28, 10.07, 13.23], [12.88, 13.09, 12.75], [8.59, 14.11, 11.5], [10.78, 1.32, 0.94], [4.09, 4.63, 1.38], [12.11, 0.28, 4.83], [6.22, 8.62, 6.17], [11.21, 9.6, 6.84], [11.23, 4.31, 4.13], [7.97, 8.28, 15.13], [4.16, 3.76, 8.01], [14.95, 6.39, 0.12], [11.98, 1.81, 12.45], [0.13, 9.5, 4.49]], "Se": [[2.42, 8.14, 4.7], [8.49, 11.61, 4.38], [5.52, 13.25, 5.68], [4.06, 7.31, 1.18], [11.84, 10.24, 11.31]], "Si": [[10.32, 10.28, 13.02], [3.92, 14.05, 12.08], [2.23, 7.53, 2.52], [6.42, 12.38, 3.77], [8.58, 6.43, 8.07], [3.99, 11.52, 5.43], [8.91, 10.29, 2.56]], "Te": [[1.73, 12.56, 5.0], [1.07, 5.29, 2.4], [9.1, 10.83, 8.31], [10.48, 14.26, 2.51], [12.21, 4.11, 14.31], [2.83, 3.57, 4.97], [13.39, 4.7, 5.97], [12.07, 11.53, 4.84], [10.41, 12.59, 14.07], [9.07, 13.42, 7.36], [10.43, 7.45, 9.45], [1.7, 7.23, 13.42], [11.45, 10.38, 2.34], [13.47, 10.79, 8.18], [13.5, 0.14, 14.3], [7.64, 11.06, 0.52], [1.38, 6.02, 10.42], [8.54, 2.79, 2.05], [6.03, 13.53, 13.32], [5.7, 2.08, 4.91], [3.83, 0.0, 2.22], [8.87, 1.07, 13.35], [15.12, 3.84, 14.18], [15.04, 14.12, 2.08], [14.25, 11.32, 14.57], [4.33, 9.48, 11.32], [4.54, 4.07, 10.92], [7.21, 4.59, 4.96], [15.05, 14.11, 8.14], [6.14, 4.37, 14.42], [9.91, 1.66, 5.98], [10.84, 8.53, 14.78], [5.21, 7.2, 12.7], [11.2, 15.04, 10.37], [1.09, 1.33, 1.78], [13.27, 7.51, 4.73], [1.51, 4.78, 7.84], [12.95, 2.11, 7.13], [10.66, 3.83, 10.43], [6.06, 1.17, 13.98], [3.11, 12.96, 9.98], [0.59, 10.38, 10.99], [14.07, 2.61, 10.67], [8.08, 0.53, 4.04], [8.01, 10.06, 12.09], [8.67, 4.94, 0.05], [4.92, 6.23, 5.12], [11.82, 13.79, 7.84], [6.95, 0.15, 9.53], [8.15, 7.9, 2.66], [2.13, 14.01, 13.75], [6.43, 7.61, 8.75], [12.25, 6.33, 2.34], [9.18, 6.94, 5.7], [7.91, 7.22, 11.69], [4.84, 10.47, 3.27], [12.83, 2.29, 2.83], [3.97, 9.97, 7.38], [0.99, 1.36, 11.79], [0.48, 1.58, 7.84], [7.78, 3.99, 8.05], [11.4, 5.87, 12.13], [7.81, 3.98, 10.93], [2.83, 3.08, 14.64], [0.66, 9.34, 1.68], [3.57, 0.95, 8.29], [14.04, 6.76, 9.78], [6.5, 14.08, 1.89], [1.22, 1.38, 4.8], [14.85, 8.45, 7.62]]}}, "density": {"method": "The volume that VASP's r²SCAN+rVV10 gave after the learned potential's quench.", "known_error": "It was about 4% under the measured density in 32 chalcogenide glasses and films.", "g_per_cm3": 5.49}, "thermal_conductivity": {"method": "Calculated by the harmonic theory of Allen and Feldman, in r²SCAN+rVV10 without spin, by our plane-wave PAW DFT code. That relaxed the cell's atoms again at its volume, to 0.003 eV/Å, and found its force constants by perturbation theory, at 300 eV and Γ. They were interpolated to 4×4×4 wavevectors. The long-ranged forces of the Born charges are left out in this cell, where the filled and empty levels at that k-point, which may be a defect's, lie within 0.5 eV, and the levels there are smeared by 0.05 eV. A mode's diffusivity sums its couplings to the others by the heat flux, and we gave that sum's delta function a Gaussian's standard deviation of 0.28 meV, which is four spacings of the lower half of the modes. The modes have Bose–Einstein statistics, and the structure is frozen at every temperature. Anharmonicity, the long free paths of sound waves, any electrons' heat and a film's interfaces are left out.", "known_error": "It usually reads low, and it failed its check on changes. For about 35 chalcogenide glasses and films at room temperature, it gave a median of about 0.75 of the measured value, and 0.6 to 1.15 for eight in ten. Most bulk selenides read about 0.7, as did Ge₂Sb₂Te₅, the best-measured film, while one laboratory's films and two Te-rich glasses mostly read high. It followed the changes among bulk Ge–Ga–Se glasses, but among like tellurides it did worse than assuming none. Other temperatures are unchecked, and many such glasses soften or crystallise below 600 K.", "at_300_k_w_per_m_k": 0.131, "along_x_y_and_z_at_300_k_w_per_m_k": [0.144, 0.127, 0.122], "by_temperature_w_per_m_k": {"100 K": 0.124, "150 K": 0.128, "200 K": 0.13, "250 K": 0.13, "300 K": 0.131, "400 K": 0.131, "500 K": 0.132, "600 K": 0.132}}, "run_times": ["r²SCAN+rVV10 relaxation, perturbation theory and Allen–Feldman sums in our DFT code (100 atoms): 3,015 s on 16 vCPUs (AMD EPYC)."]}